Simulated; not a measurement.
{"formula": "BaGeO3", "space_group": "C2/c", "property": "band gap", "method": {"name": "HSE06, without phonons or spin–orbit coupling, but for the values that name the coupling", "program": "dft", "known_error": "In our tests on crystals other than halides to which it gave 4 to 6 eV, HSE06 missed 14 measured band gaps by 0.4 eV on average, nearly always too narrow, and 28 edges of absorption by as much, either way."}, "notes": ["Coordinates of k are in the reciprocal axes of the conventional cell."], "caution": "The crystal's structure or ground state is in some doubt; see the notes after the results.", "values": {"band_gap_eV": 5.15, "gap_type": "indirect", "valence_top_at": "zone-boundary point k = (0, 1, 0)", "conduction_bottom_at": "Γ", "least_direct_gap_eV": 5.28, "least_direct_gap_at": "Γ", "band_gap_with_spin_orbit_eV": 5.16}, "structure": {"cell": {"a": 11.072, "b": 11.688, "c": 5.11, "beta": 90.92}, "sites": [["Ba", "4e", 0, 0.1099, 0.25], ["Ba", "4e", 0, 0.6773, 0.25], ["Ge", "8f", 0.225, 0.4117, 0.2769], ["O", "8f", 0.1202, 0.1026, 0.7391], ["O", "8f", 0.1303, 0.2986, 0.2168], ["O", "8f", 0.1791, 0.4629, 0.5938]], "relaxed_in": "r²SCAN", "starting_structure": "a guess, made by putting other elements into another crystal's structure, and relaxing or resizing it with learned potentials"}, "ground_state": {"method": "r²SCAN", "program": "dft", "energy_above_hull_meV_per_atom": 63, "band_gap_eV": 4.07, "magnetic_order": "none"}, "notes_on_the_results": {"notes": ["The gap with spin–orbit coupling is HSE06's, plus the 0.01 eV that the coupling adds to the gap in r²SCAN on this structure.", "The remaining notes are on the crystal's structure and ground state.", "The crystal lies 63 meV per atom above another structure of this formula, one from OQMD in space group C2/c too but with its atoms arranged differently.", "Another structure of this formula, one from the Materials Project in space group P2_12_12_1, lies 48 meV per atom below the crystal."]}, "run_times": {"this_property": ["HSE06 single point (20 atoms, 16 k-points): 9 s on 16 vCPUs (AMD EPYC).", "r²SCAN+SOC single point with band energies (20 atoms, 24 k-points, with a search for the band edges over many further k-points): 19 s on 16 vCPUs (AMD EPYC).", "Together these used 7.5 vCPU-minutes.", "Of these, the runs added for a study of the band edges with spin–orbit coupling (methods run: r²SCAN+SOC) used 5.1 vCPU-minutes.", "A calculation may also rest on runs that weren't added for it."]}}